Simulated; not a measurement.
{"formula": "CaAu2BiSb", "space_group": "P2_1/m", "property": "Bader charges", "method": {"name": "r²SCAN+rVV10, with Bader's analysis of the density", "program": "our DFT code", "known_error": "In our tests on over 100 crystals, our DFT code's and VASP's mean charges of an element differed by 0.01 e in the median, and by about 0.3 e at most, in perchlorates, where our DFT code's match a calculation with all the electrons."}, "notes": ["Sites are numbered by element in the order of the structure's list, and are given only where an element's atoms differ by 0.05 e or more.", "A Bader charge is not an oxidation state: in a salt it's usually smaller, and in an alloy it also counts how the atoms share the space.", "Our own script averages the atoms' charges, and gives any maximum of the density on a bond between two like atoms of a non-metal or metalloid to those atoms.", "Electrons between the atoms, as in an electride, count as an atom's unless the density has a maximum there.", "The values leave out spin–orbit coupling."], "caution": "The crystal's structure or ground state is in some doubt; see the notes after the results.", "values": {"mean_charges_e": {"Ca": 1.47, "Au": -0.74, "Bi": 0.06, "Sb": -0.04}, "charges_of_unlike_sites_e": {"Au1": -0.86, "Au2": -0.62}, "mean_basin_volumes_Å3": {"Ca": 15.0, "Au": 27.1, "Bi": 31.4, "Sb": 28.0}}, "structure": {"cell": {"a": 4.807, "b": 4.627, "c": 11.576, "beta": 89.08}, "sites": [["Ca", "2e", 0.2522, 0.25, 0.2806], ["Au", "2e", 0.0497, 0.25, 0.8333], ["Au", "2e", 0.8373, 0.25, 0.475], ["Bi", "2e", 0.7111, 0.25, 1.0271], ["Sb", "2e", 0.3188, 0.25, 0.632]], "relaxed_in": "r²SCAN+rVV10", "starting_structure": "a calculated one from the Open Quantum Materials Database"}, "ground_state": {"method": "r²SCAN+rVV10", "program": "our DFT code", "energy_above_hull_meV_per_atom": 73, "magnetic_order": "none"}, "notes_on_the_results": {"notes": ["The remaining notes are on the crystal's structure and ground state.", "The crystal's relaxation moved far from the starting structure."]}, "run_times": {"this_property": ["Our DFT code, r²SCAN+rVV10 single point with Bader charges (10 atoms, 336 k-points): 28 s on 16 vCPUs (Intel Xeon)."]}}